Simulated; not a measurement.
{"formula": "Co2Se3", "space_group": "R-3c", "property": "plasma frequency and Fermi velocity", "method": {"name": "r²SCAN", "program": "The DFT code and BoltzTraP2 26.3.1", "known_error": "In our tests on 28 metals, its plasma frequencies missed the measured ones by 13% in the median and were mostly too high, most of all in the magnets Fe and FeSn, at 1.7 and 2.6 times the measured."}, "notes": ["BoltzTraP2 interpolated the bands from 146 irreducible k-points. The sums over the Fermi surface are at 300 K, without spin–orbit coupling. The plasma frequency is Drude's, unscreened. All electrons are taken to have one mean free path λ, which isn't calculated. Correlations that make electrons heavier are left out."], "caution": "Some of these results are doubtful; see the notes after them.", "structure": {"cell": {"a": 6.004, "c": 15.882}, "sites": [["Co", "12c", 0, 0, 0.151], ["Se", "18e", 0.3041, 0, 0.25]], "relaxed_in": "r²SCAN", "starting_structure": "a calculated one, made by putting other elements into a structure from the Materials Project or the Crystallography Open Database and relaxing it with the learned potential PET-OMat"}, "values": {"plasma_frequency_eV": 1.19, "rms_fermi_velocity_1e5_m_per_s": 2.06, "resistivity_times_mean_free_path_1e-16_ohm_m2": 79.2, "lowest_plasma_frequency_eV": 1.15, "highest_plasma_frequency_eV": 1.26, "resistivity_times_mean_free_path_along_best_axis_1e-16_ohm_m2": 71.5, "resistivity_times_mean_free_path_along_worst_axis_1e-16_ohm_m2": 83.8}, "ground_state": {"method": "r²SCAN", "program": "dft", "energy_above_hull_meV_per_atom": 44, "magnetic_order": "none"}, "notes_on_the_results": {"notes": ["The plasma frequency is 1.15 eV in the ab plane and 1.26 along c, with a root mean square of 1.19. On their own k-mesh, these sums have 0.21 states per eV and atom at the Fermi level.", "The resistivity times λ is 83.8 × 10⁻¹⁶ Ω m² in the ab plane and 71.5 along c, with a harmonic mean of 79.2.", "In this method it has few carriers, whose number rests on a slight overlap of the bands, so these figures are only rough.", "The remaining notes are on the crystal's structure and ground state.", "Another structure of this formula, one from OQMD in space group P-31c, lies 29 meV per atom below the crystal."]}, "run_times": {"this_property": ["r²SCAN single point with band energies (10 atoms, 320 k-points, bands at 55 k-points): 20 s on 4 vCPUs (AMD EPYC).", "r²SCAN single point with band energies, 2 runs (10 atoms, 320 k-points): 10 s (bands at 146 k-points) and 27 s (bands at 320 k-points) on 16 vCPUs (AMD EPYC).", "BoltzTraP2, band interpolation and Boltzmann transport, 2 runs (10 atoms, 6 bands): 3 s (55 irreducible k-points) and 3 s (146 irreducible k-points) on 4 vCPUs (AMD EPYC).", "Together these used 12 vCPU-minutes."]}}